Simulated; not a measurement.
{"formula": "Sc2RhCuGa4", "space_group": "Amm2", "property": "optical response and colour of a metal", "method": {"name": "r²SCAN", "program": "dft", "known_error": "In our tests on 21 metals, its reflectance near 633 nm missed the measured one by 4 percentage points in the median, but by 19 to 28 in copper, TiN and AuAl₂, and in an earlier test by 38 in VN."}, "notes": ["The spectrum is that of independent particles, without local fields or spin–orbit coupling. The free electrons' damping isn't calculated, but taken as 0.1 eV. The transitions between bands are smeared by 0.1 eV, and their lifetimes, which would smooth peaks and dips, are left out.", "A reflectance is a flat surface's at normal incidence, and the colour is that of its mirror reflection in daylight. They and ε are means over polarisations. The film is free-standing and has that mean ε, and the sunlight is AM1.5G. The sphere is far smaller than the wavelength, and a value for a range is a mean over photon energy.", "The lowest plasmon is taken as the first energy at which ε₁ rises through zero with an ε₂ under 2, or under 5 if that zero is sharp. The strongest peak of energy loss can lie far higher. Over 8 eV ε₁ often grazes zero, so the plasmon can be many eV wide, and another zero could have counted. Its energy hasn't been tested against measurement."], "structure": {"cell": {"a": 6.494, "b": 4.118, "c": 9.677}, "sites": [["Sc", "2a", 0, 0, 0], ["Sc", "2b", 0.5, 0, 0.1598], ["Rh", "2a", 0, 0, 0.2842], ["Cu", "2b", 0.5, 0, 0.8738], ["Ga", "4c", 0.2032, 0, 0.7106], ["Ga", "4c", 0.3043, 0, 0.4472]], "relaxed_in": "r²SCAN", "starting_structure": "a calculated one from the Open Quantum Materials Database"}, "values": {"unscreened_plasma_energy_of_free_electrons_eV": 3.88, "least_unscreened_plasma_energy_over_polarisations_eV": 3.13, "polarisation_of_plasmon_and_onset": "along b", "lowest_plasmon_eV": 14.72, "interband_onset_eV": null, "reflectance_percent": {"450 nm": 48, "550 nm": 50, "633 nm": 56, "650 nm": 56}, "permittivity_at_633_nm": {"ε1": -1.2, "ε2": 22}, "interband_ε2": {"0.5 eV": 45, "0.75 eV": 30, "1 eV": 27, "1.25 eV": 30, "1.5 eV": 25, "2 eV": 21, "3 eV": 15, "5 eV": 9.5}, "plasmonic_quality_−ε1/ε2_at_633_nm": 0.05, "colour_CIELAB": {"L*": 77, "a*": 4, "b*": 4, "C*": 6}, "sunlight_absorbed_by_an_opaque_piece_percent": 44, "daylight_through_a_10_nm_film_percent": 26, "width_of_hyperbolic_range_eV": 0.0, "absorption_of_a_small_sphere_in_water_um2_per_um3": {"400 to 700 nm": 14, "700 to 1350 nm": 5.2}, "mean_interband_ε2_from_800_to_2500_nm": 30}, "ground_state": {"method": "r²SCAN", "program": "dft", "energy_above_hull_meV_per_atom": 1, "magnetic_order": "none"}, "notes_on_the_results": {"notes": ["The free electrons' plasma energy is 3.88 eV (3.1 along a, 4.8 along b and 3.5 along c). The plasmon is given for light polarised along b, where the crystal conducts best. That polarisation's ε₁ first rises through zero at 1.28 eV, but with an ε₂ of 21 that is too damped to count as a plasmon. The lowest zero that is sharp, or has little loss, is the plasmon at 14.72 eV.", "For light polarised along b, the ε₂ of the transitions between bands is already over 1 at 0.3 eV, the lowest energy that is looked at, so no onset is given. A clear window, in which it stays under 1 just above the plasmon, is looked for only where the plasmon lies under 5 eV.", "At 633 nm, depending on the polarisation, it reflects 59% along a, 55% along b and 54% along c, a contrast of 5 points.", "The absorption of a small sphere of it in water has no strong, clear peak between 0.5 and 5 eV, but rises to 55 μm² per μm³ by 5 eV. The sphere's plasmon needs ε₁ near −3.5 and a small ε₂.", "From 2.79 eV to 4.03 eV, ε₁ is negative for one polarisation and positive for another, and that is the widest of several such stretches. But to count as hyperbolic it has to be larger in size than ε₂ in both, and no such range is 0.05 eV wide. Within that stretch it comes nearest at 3.44 eV, where ε is −3.6 + 15i along a, 4.7 + 14i along b and −0.93 + 12i along c."]}, "run_times": {"this_property": ["r²SCAN single point with independent-particle optics (8 atoms, 540 k-points, 55 empty bands, k·p interpolation between the k-points): 16 min on 4 vCPUs (AMD EPYC)."]}}